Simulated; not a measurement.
{"formula": "SrCu2GeS4", "space_group": "P3_221", "property": "refractive index and optical absorption", "method": {"name": "r²SCAN by independent particles, moved to HSE06's gap, without excitons, local fields, phonons or spin–orbit coupling", "program": "our DFT code", "known_error": "In our tests on 54 crystals with direct gaps over 1.2 eV, it missed the refractive index measured below the gap by 3% on average, while Abbe numbers were about a quarter too high, and absorption near the edge was often only half the measured."}, "notes": ["The onsets share the error of HSE06's gap. In our tests on 80 compounds of Cu or Ag, HSE06 missed the measured gap by 0.35 eV on average, and was usually too narrow.", "The remaining notes are on the crystal's structure and ground state.", "r²SCAN puts Cu's and Ag's filled d levels too high, so such a compound's gap is typically 0.6 to 1.1 eV too narrow, and can close."], "values": {"refractive_index_at_long_wavelengths": 2.52, "electronic_permittivity": 6.35, "refractive_index_at_589_nm": 2.74, "refractive_index_at_589_nm_by_polarisation": {"across c": 2.75, "along c": 2.72}, "birefringence_at_long_wavelengths": 0.01, "birefringence_at_589_nm": 0.031, "abbe_number": null, "onset_of_direct_absorption_at_1_per_μm_eV": 2.49, "onset_above_band_gap_eV": 0.1, "onset_of_direct_absorption_at_10_per_μm_eV": 3.03, "direct_absorption_at_589_nm_per_μm": 0, "efficiency_of_an_ideal_solar_cell_0.5_μm_thick_by_direct_absorption_percent": 11.8}, "structure": {"cell": {"a": 6.138, "c": 15.208}, "sites": [["Sr", "3a", 0.4454, 0, "2/3"], ["Cu", "6c", 0.0752, 0.4237, 0.5782], ["Ge", "3b", 0.2854, 0, "1/6"], ["S", "6c", 0.0371, 0.5277, 0.948], ["S", "6c", 0.1022, 0.7674, 0.5022]], "relaxed_in": "r²SCAN", "starting_structure": "a measured one from the Crystallography Open Database"}, "ground_state": {"method": "r²SCAN", "program": "our DFT code", "energy_above_hull_meV_per_atom": 0, "magnetic_order": "none"}, "notes_on_the_results": {"notes": ["Every transition is moved up by 0.90 eV, which makes the least direct gap 2.45 eV, as in HSE06. The band gap in HSE06 is 2.39 eV, and without phonons nothing is absorbed between the two.", "The transition across r²SCAN's least direct gap, at Γ, is allowed: its Kane energy 2|p|²/m is 3.23 eV, as a mean over polarisations (4.9 across c and 0.00 along c). That is summed over the 2 transitions within about 0.03 eV of the lowest.", "Some polarisation reaches 1 per μm at 2.47 eV, and at 2.70 eV all of them do, a spread of 0.23 eV. By axis, it is first reached at 2.47 eV across c and 2.70 eV along c.", "Up to 9 eV, the mean ε₂, smoothed, has peaks of 5.4 at 3.4 eV, 6.5 at 4.7 eV and 7.9 at 7.9 eV.", "The mean index rises by 0.2651 from 656 to 486 nm, for an Abbe number of 6.6, which doesn't count, since the crystal absorbs at or near those wavelengths.", "Sunlight (AM1.5G) offers 7.7 mA/cm² above the band gap of 2.39 eV, of which a film 500 nm thick on a mirror, with no reflection at its front, absorbs 6.1 by direct transitions. With only the radiative loss of a perfect absorber with that gap, a film's efficiency would be 11.8%.", "The remaining notes are on the crystal's structure and ground state.", "The crystal's relaxation began in space group P3_2 with 24 atoms in the primitive cell, and ended within 0.03 Å of the higher symmetry of space group P3_221.", "An estimate puts this formula's other structure higher. It rests on a stored DFT result in ABINIT's r²SCAN, shifted by a fit to the scale of our DFT code's r²SCAN. Only the shift depends on a structure that a learned potential relaxed."]}, "run_times": {"this_property": ["Our DFT code, HSE06 single point with band energies (24 atoms, 32 k-points, bands at 4 k-points): 3.4 min on 16 vCPUs (Intel Xeon).", "Our DFT code, r²SCAN single point with independent-particle optics, 2 runs (24 atoms, 50 k-points): 66 s (1 k-point for the optics, 54 empty bands) and 71 min (110 empty bands) on 4 vCPUs (Intel Xeon).", "Together these used 5.7 vCPU-hours."]}}